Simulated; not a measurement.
{"formula": "CaZr2IrO8", "space_group": "Cmmm", "property": "dielectric response", "method": {"name": "r²SCAN finite displacements for the vibrations and the Born charges, by forces and Berry phases, and HSE06 perturbation theory for the electronic permittivity, at 0 K, in its magnetic order", "program": "dft", "known_error": "In our tests of this method on magnetic insulators in which HSE06 gave a value, most of them with a U, the electronic permittivity was typically 5% from the measured one (12 crystals, whose mean errors reached 10%), and the static one typically 7% (15, many measured at room temperature, whose mean errors reached 21%), but no tested crystal had a moment on a 4d or 5d metal."}, "notes": ["Perturbation theory here doesn't take r²SCAN with spin, so the electronic permittivity is HSE06's, on the same structure.", "The indices and the reflectance, at normal incidence, hold well below the gap and above the vibrations, and the polarisability is by Clausius and Mossotti's relation. A single permittivity is a mean over directions, and the single index and the reflectance follow from the mean electronic permittivity. The principal indices are listed lowest first, and the birefringence is their spread.", "Tensors have x along a and y in the plane of a and b, and a Born tensor is that of the atom at its site's listed position, with a row for each direction of the field. An element's sites are numbered in the structure's order.", "The listed frequencies are harmonic, at Γ and transverse, with each degenerate set given once. Stability away from Γ wasn't calculated.", "The values leave out spin–orbit coupling.", "The remaining notes are on the crystal's structure and ground state.", "The magnetic orders were compared without spin–orbit coupling, which is strong on Ir, and can change which is lowest.", "r²SCAN can choose the wrong magnetic order, or give one to a crystal that really has none."], "caution": "Some of these results are doubtful; see the notes after them.", "structure": {"cell": {"a": 6.794, "b": 6.878, "c": 6.548}, "sites": [["Ca", "2a", 0, 0, 0], ["Zr", "4l", 0, 0.5, 0.2457], ["Ir", "2d", 0, 0, 0.5], ["O", "4i", 0, 0.3191, 0], ["O", "4j", 0, 0.2862, 0.5], ["O", "8o", 0.1967, 0, 0.2919]], "relaxed_in": "r²SCAN", "starting_structure": "a calculated one from the Alexandria database"}, "values": {"static_permittivity": 28.3, "electronic_permittivity": 6.14, "ionic_permittivity": 22.1, "refractive_index": 2.48, "principal_refractive_indices": [2.351, 2.427, 2.646], "birefringence": 0.295, "reflectance_below_the_gap": 0.181, "electronic_polarisability_Å3_per_formula_unit": 23.1, "static_permittivity_tensor": [[35.2, 0, 0], [0, 27.3, 0], [0, 0, 22.3]], "electronic_permittivity_tensor": [[7.0, 0, 0], [0, 5.89, 0], [0, 0, 5.53]], "born_charges_e": [{"site": "Ca", "mean": 2.6, "tensor": [[1.35, 0, 0], [0, 2.85, 0], [0, 0, 3.6]]}, {"site": "Zr", "mean": 6.6, "tensor": [[8.02, 0, 0], [0, 5.17, 0], [0, 0, 6.62]]}, {"site": "Ir", "mean": 7.13, "tensor": [[7.89, 0, 0], [0, 7.75, 0], [0, 0, 5.75]]}, {"site": "O1", "mean": -2.85, "tensor": [[-1.4, 0, 0], [0, -2.75, 0], [0, 0, -4.4]]}, {"site": "O2", "mean": -2.97, "tensor": [[-1.51, 0, 0], [0, -5.4, 0], [0, 0, -2.0]]}, {"site": "O3", "mean": -2.82, "tensor": [[-4.87, 0, 2.01], [0, -1.16, 0], [1.53, 0, -2.44]]}], "infrared_active_frequencies_cm-1": [125, 139, 157, 229, 242, 270, 273, 331, 346, 348, 439, 440, 471, 530, 558, 562, 735], "permittivity_that_each_adds": [0.29, 0.81, 3.21, 0.52, 6.44, 1.9, 1.84, 0.42, 0.26, 1.54, 0.43, 0.35, 1.58, 0.87, 1.55, 0.11, 0.04], "other_optical_frequencies_cm-1": [92, 107, 165, 204, 246, 306, 324, 362, 365, 394, 437, 464, 549, 582, 727, 807], "highest_polar_longitudinal_frequency_cm-1": 805}, "ground_state": {"method": "r²SCAN", "program": "dft", "energy_above_hull_meV_per_atom": 94, "magnetic_order": "antiferromagnetic"}, "notes_on_the_results": {"notes": ["Of the 22.1 that the ions add to the mean permittivity, 6.44 comes from the vibration at 242 cm⁻¹ (kinetic energy 59% Zr and 32% O), 3.21 from that at 157 cm⁻¹ (35% Zr, 30% O, 23% Ir and 12% Ca) and 1.90 from that at 270 cm⁻¹ (72% Ca and 17% O). The lowest vibration that adds 0.1 or more is at 125 cm⁻¹ (74% Ca and 20% O), and adds 0.29. The polar vibrations' mean frequency, weighted by what each adds and taken over inverse squares, is 236 cm⁻¹.", "The lowest optical vibration's kinetic energy is 100% O, and the highest one's 99% O.", "Where the gap without exact exchange is narrow or closed, as it is here, HSE06's electronic permittivity can be far off.", "Whether it has a gap depends on its magnetic state, since it is a metal in at least one other that was tried.", "The structure's symmetry forbids piezoelectricity.", "For comparison, the crystal was relaxed again and calculated wholly in PBEsol, with a U of 2.5 eV on Ir. Its volume there is 1.0% smaller. Its gap on the k-mesh is then 0.43 eV. That gives a mean electronic permittivity of 11.45 and a static one of 31.8, with the lowest vibration at 88 cm⁻¹. That relaxation, and any run in PBEsol with phonons or Berry phases, count in this record's times, but not in its values.", "The remaining notes are on the crystal's structure and ground state.", "Without a U, the gap in r²SCAN of a compound with moments on an open d shell can be several times too narrow."]}, "run_times": {"this_property": ["r²SCAN finite-difference Γ-point phonons with their ground state (24 atoms, 128 k-points, spin-polarised): 3.8 min on 16 vCPUs (AMD EPYC).", "r²SCAN single point with Berry-phase polarisation, 18 runs (24 atoms, 6×6×6 k-mesh, spin-polarised): 13 s to 1.9 min each on 16 vCPUs, summing to 15 min.", "HSE06 single point (24 atoms, 32 k-points, spin-polarised): 40 s on 16 vCPUs (Intel Xeon).", "HSE06 DFPT permittivity and Born charges with their ground state (24 atoms, 32 k-points, spin-polarised): 43 min on 32 vCPUs (Intel Xeon).", "PBEsol+U single point, 12 runs (24 atoms, spin-polarised): from 14 s (16 k-points, light settings) to 27 s (32 k-points) on 4 vCPUs (Intel Xeon), summing to 4.1 min.", "PBEsol+U single point (24 atoms, 128 k-points, spin-polarised): 13 s on 16 vCPUs (Intel Xeon).", "PBEsol+U search for the lowest filling of the orbitals, 2 runs (24 atoms, 16 k-points, spin-polarised, light settings): 15 to 17 s each on 4 vCPUs (Intel Xeon).", "PBEsol+U relaxation (24 atoms, 72 k-points, spin-polarised, 6 steps): 21 s on 16 vCPUs (Intel Xeon).", "PBEsol+U single point with band energies, 2 runs (24 atoms, 128 k-points, spin-polarised): 31 s (bands at 64 k-points) and 49 s (bands at 96 k-points) on 16 vCPUs (Intel Xeon).", "PBEsol+U DFPT Γ-point phonons, permittivity and Born charges with their ground state (24 atoms, 128 k-points, further k-points of its own for the field's response, spin-polarised): 2.8 min on 16 vCPUs (AMD EPYC).", "Together these used 29 vCPU-hours."]}}